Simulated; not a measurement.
{"formula": "Sc3AsP2", "space_group": "P-3m1", "property": "surface energy and work function", "of": {"face": "(0 0 0 1)", "termination": "half a plane of As, with Sc at 1.61 Å beneath it as cut"}, "method": {"name": "r²SCAN on a slab", "program": "dft", "known_error": "In our r²SCAN tests, work functions were 0.2 eV too low on average and up to 0.7 (37 faces of 16 crystals), and five elements' mean surface energies within 21% of measurement; compounds' are untested."}, "notes": ["The surface stress is rough: in our test on one face of a metal, it went from 0.8 to 1.9 N/m with the mesh and the thickness.", "The cut leaves half of one plane on each side, and a face that ends in a whole plane can have very different values.", "The cut breaks 24.0 Sc–As (2.72 Å) bonds per nm², for the two new faces together.", "The slab is bare and stoichiometric. A learned potential (PET-OMat) chose its cut and starting positions, from which r²SCAN relaxed it. A reconstruction may have been missed, and no other thickness was tried."], "values": {"surface_energy_J_per_m2": 1.91, "work_function_eV": 5.5, "tensile_surface_stress_averaged_over_directions_N_per_m": 0.1, "outer_atoms_move_out_from_slab_middle_A": {"As": -0.04}}, "structure": {"cell": {"a": 3.796, "c": 9.306}, "sites": [["Sc", "1a", 0, 0, 0], ["Sc", "2d", "1/3", "2/3", 0.3268], ["As", "1b", 0, 0, 0.5], ["P", "2d", "1/3", "2/3", 0.836]], "relaxed_in": "r²SCAN", "starting_structure": "a calculated one from the Open Quantum Materials Database", "slab": {"atoms": 24, "thickness_A": 18.6, "surface_cell": {"a": 3.8, "b": 6.58, "gamma": 90.0}}}, "ground_state": {"method": "r²SCAN", "program": "dft", "energy_above_hull_meV_per_atom": 3, "magnetic_order": "none"}, "run_times": {"this_property": ["The learned potential PET-OMat, first guess at the structure, which DFT may not use (6 atoms): 7 s on 4 vCPUs (Intel Xeon).", "The learned potential PET-OMat, screening and relaxations of candidate slabs, 3 runs (at most 112 atoms): from 34 s (1 face) to 2.2 min (14 faces) on 16 vCPUs, summing to 3.4 min.", "r²SCAN relaxation in a fixed cell, 3 runs (cell with vacuum): from 17 s (24 atoms, 60 k-points, 5 steps) to 82 s (30 atoms, 40 k-points, 4 steps) on 16 vCPUs, summing to 2.2 min.", "r²SCAN single point, 4 runs: from 16 s (12 atoms, 945 k-points) to 39 s (30 atoms, 75 k-points, cell with vacuum) on 16 vCPUs, summing to 95 s.", "r²SCAN single point, 2 runs (6 atoms): 74 s (1,800 k-points) and 80 s (1,875 k-points) on 4 vCPUs (Intel Xeon).", "Together these used 2.1 vCPU-hours.", "These runs were for 3 cuts of its faces together."]}}